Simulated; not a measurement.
{"formula": "Sn3F8", "space_group": "P2_1/c", "property": "point defect", "of": {"defect": "interstitial H"}, "method": {"name": "r²SCAN+rVV10 supercell at one k-point, searched from several starting structures in PBEsol, relaxed in VASP, given its energies by single points in our DFT code, corrected for its size, and set against HSE06's band edges", "program": "VASP 6.6.1 for the supercells' structures, with our DFT code for their energies, our DFT code for the band edges and the permittivity, and pydefect 0.10.1 for the correction", "known_error": "Hydrogen's levels were 0.07 eV from measured ones on average in eight semiconductors, though in wide gaps it came out deep where a shallow state is also seen; formation energies were 0.5 eV off for Schottky and Frenkel pairs, nearly all in halides, and a like calculation of neutral oxygen vacancies was 0.8 eV off. All those tests but the oxygen vacancies' had VASP's energies for the supercells, and not our DFT code's. The cells weren't relaxed again in our DFT code, which would usually change the energies only slightly."}, "notes": ["Charges from +1 to −1 were calculated, in a supercell of 88 atoms whose images lie 10.6 Å apart. There, at one mean-value k-point, away from Γ, VASP relaxed 13 defect structures with PBEsol, and then, with r²SCAN+rVV10, the best at each charge that the defect held. A relaxation stops, often at its first step in the second functional, once it is predicted to gain under 4 meV more in the first or 8 meV in the second, and that gain is counted. One that runs out of steps may have up to 50 meV left. The size correction (after Kumagai and Oba) uses a static permittivity of 7 to 25 by axis.", "Only its likeliest places were calculated, so a lower one may have been missed. Only the nearest neighbours are listed, so longer bonds may be left out. HSE06 often makes so wide a gap too narrow, by a few tenths of an eV or, in the widest, by over 2 eV, so levels may lie further from one edge or both than is given, and one just inside the true gap may be missed. The edges' error also passes into the formation energies of charged states, and of those with a shallow or localised carrier.", "The remaining notes are on the crystal's structure and ground state.", "The gap of a halide in r²SCAN+rVV10 is typically 25 to 35% too narrow, by our tests."], "structure": {"cell": {"a": 5.044, "b": 5.278, "c": 13.371, "beta": 112.07}, "sites": [["Sn", "2a", 0, 0, 0], ["Sn", "4e", 0.3165, 0.0501, 0.3326], ["F", "4e", 0.086, 0.1115, 0.753], ["F", "4e", 0.1114, 0.1813, 0.4458], ["F", "4e", 0.2696, 0.6917, 0.4551], ["F", "4e", 0.3052, 0.0408, 0.1441]], "relaxed_in": "r²SCAN+rVV10", "starting_structure": "a calculated one from the Materials Project"}, "values": {"host_band_gap_eV": 4.5, "stable_charges": [1, -1], "transition_levels": [{"charges": "+1/-1", "above_valence_band_eV": 2.56, "below_conduction_band_eV": 1.94}], "formation_energy_with_fermi_level_at_valence_band_top_eV": {"+1": -0.78, "0": 2.43, "-1": 4.34}, "formation_energy_with_fermi_level_in_mid_gap_eV": 1.47, "growth_for_these_energies": {"favours_the_defect": "most", "chemical_potentials_from_elements_at_0_K_eV": {"H": -0.71}, "in_equilibrium_with": ["H₂ gas at 1000 K and 1 bar"]}}, "ground_state": {"method": "r²SCAN+rVV10", "program": "our DFT code", "energy_above_hull_meV_per_atom": 0, "magnetic_order": "none"}, "notes_on_the_results": {"notes": ["Aligned by the mean electrostatic potential, HSE06's valence-band top lies 0.39 eV below r²SCAN+rVV10's, and its conduction-band bottom 0.37 eV above r²SCAN+rVV10's, whose gap is 3.75 eV with the supercell's settings. These values leave out spin–orbit coupling, which hardly changes the ground state's gap. Unless it is said below, a deep level stays put while those edges move, so its depth changes by that edge's shift.", "The formation energies and levels are from single points in our DFT code with r²SCAN+rVV10, at the same k-point, on the structures that VASP relaxed: the perfect cell's and the defect's at charges of +1, 0 and −1. The elements' energies are our DFT code's too, as the chemical potentials are. The structures, the spins and the orbitals that decide which states count are VASP's. So are r²SCAN's own gap and band edges above.", "The level (+1/−1) takes more than one electron at once (negative U), and there the charge 0 lies 0.65 eV higher.", "At a charge of +1, it has 2 F at 1.12 to 1.17 Å. At a charge of −1, it has 1 Sn at 1.69 Å, and one F atom has moved 1.1 Å away from it.", "H₂ is taken as no richer than at 1000 K and 1 bar, and all else is at 0 K. Steam and hydrogen's other gaseous compounds are counted only as solids at 0 K, so in a crystal that hydrogen reduces easily the true formation energy is higher. With the Fermi level less than 0.78 eV above the valence-band top, or less than 0.16 eV below the conduction-band bottom, its energy is below zero, so it would form until it had pushed the Fermi level back."]}, "run_times": {"this_property": ["Our DFT code, r²SCAN single point (22 atoms, 32 k-points): 10 s on 4 vCPUs (AMD EPYC).", "Our DFT code, r²SCAN single point (22 atoms, 120 k-points): 9 s on 16 vCPUs (AMD EPYC).", "Our DFT code, r²SCAN single point with band energies, 2 runs (22 atoms, 32 k-points): 7 s (bands at 31 k-points) and 12 s (bands at 90 k-points) on 16 vCPUs (AMD EPYC).", "Our DFT code, r²SCAN single point with band energies (22 atoms, 60 k-points, bands at 4 k-points): 14 s on 4 vCPUs (AMD EPYC 9R45).", "Our DFT code, HSE06 single point with band energies (22 atoms, 18 k-points, bands at 4 k-points): 97 s on 16 vCPUs (Intel Xeon).", "Our DFT code, r²SCAN DFPT Γ-point phonons, permittivity and Born charges with their ground state (22 atoms, 32 k-points, further k-points of its own for the field's response): 2.0 min on 4 vCPUs (Intel Xeon 6975P-C).", "pydefect, finite-size charge corrections, 14 runs: 2 to 6 s each on 4 vCPUs (AMD EPYC), summing to 48 s.", "Our DFT code, r²SCAN+rVV10 single point, 4 runs (1 k-point): from 71 s (88 atoms) to 4.7 min (89 atoms, spin-polarised) on 4 vCPUs (Intel Xeon), summing to 9.0 min.", "Our DFT code, r²SCAN+rVV10 single point with band energies (22 atoms, 60 k-points, bands at 4 k-points): 59 s on 4 vCPUs (Intel Xeon).", "Its runs, timed or not, include those on the perfect crystal, and any on an element, but not those behind its hull of competing phases."]}}